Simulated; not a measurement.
{"formula": "HoRh2Ge2", "space_group": "I4/mmm", "property": "relaxed structure and formation energy", "method": {"name": "r²SCAN", "program": "our DFT code", "known_error": "On compounds of trivalent lanthanides with 4f in the core in our tests, it missed measured volumes by 1.5% and five formation enthalpies by 0.1 eV per atom on average. Its competing phases and elements may have used one too. Put on one zero, their energies agreed within 0.13 meV per atom in nine of ten, but about one magnetic run in fifty ended in another state."}, "notes": ["A learned potential took the relaxation's first steps, and DFT finished it. No distortion of lower symmetry was looked for, except any that an order of spins or orbitals brings, so the crystal may be unstable against one.", "The hull is built from a list of measured and predicted phases of these elements, in the same method. Most of those were relaxed by a learned potential and then loosely by DFT, which in a few left the potential's cell as it was.", "The states at the Fermi level are averaged over about 0.1 eV.", "The formation energy is relative to hcp Ho (taken without spin, though weak 5d moments would lower it by about 20 meV per atom), fcc Rh and diamond Ge.", "Our list of phases has no other structure of this formula, so none was compared.", "Ho is calculated as trivalent, with its 4f electrons held in the core, so their moment and levels are left out. Its PAW file is pslibrary's, regenerated with an added f projector that was set by agreement with VASP.", "Holding 4f in the core leaves false steps in formation energy from one lanthanide to the next. The energy above the hull mostly cancels these steps. A frozen 4f shell overstates the lanthanides' contraction. In our r²SCAN tests against measured cells, insulators' volumes were typically 2% too large with Pr or Nd and 1 to 2% too small with Dy to Tm, against 0.5% too large with Y, La or Lu."], "values": {"formation_energy_eV_per_atom": -0.951, "energy_above_hull_meV_per_atom": 0, "band_gap_eV": 0.0, "states_at_fermi_level_per_eV_per_atom": 0.47, "unenhanced_sommerfeld_coefficient_mJ_per_K2_per_mol_of_atoms": 1.12, "density_g_per_cm3": 9.95, "volume_Å3_per_atom": 17.22, "magnetic_order_without_4f_moments": "none", "dimensions_of_bonding": 3, "is_polar": false, "nearest_neighbours_Å": {"Rh–Ge": 2.44, "Ho–Ge": 3.15}, "neighbours": {"Ho": "8 Ge at 3.15 Å and 8 Rh at 3.28 Å", "Rh": "4 Ge at 2.44 Å, 4 Rh at 2.90 Å and 4 Ho at 3.28 Å", "Ge": "4 Rh at 2.44 Å, 1 Ge at 2.49 Å and 4 Ho at 3.15 Å"}, "lowest_mixture_of_other_formulas": [{"formula": "Ho4Rh7Ge6", "space_group": "Im-3m", "share_of_atoms": 0.68, "formation_energy_eV_per_atom": -1.029, "structure_is_by_analogy": true}, {"formula": "Ho2Rh3Ge5", "space_group": "Ibam", "share_of_atoms": 0.2, "formation_energy_eV_per_atom": -0.829, "structure_is_from": "the Materials Project"}, {"formula": "RhGe", "space_group": "Pnma", "share_of_atoms": 0.12, "formation_energy_eV_per_atom": -0.558, "structure_is_from": "the Materials Project"}], "energy_above_that_mixture_meV_per_atom": -19}, "structure": {"cell": {"a": 4.097, "c": 10.261}, "sites": [["Ho", "2a", 0, 0, 0], ["Rh", "4d", 0, 0.5, 0.25], ["Ge", "4e", 0, 0, 0.3786]], "relaxed_in": "r²SCAN", "before_relaxation": {"source": "a calculated one from the Materials Project", "space_group": "I4/mmm", "cell": {"a": 4.101, "c": 10.259}, "sites": [["Ho", "2a", 0, 0, 0], ["Rh", "4d", 0, 0.5, 0.25], ["Ge", "4e", 0, 0, 0.3787]]}}, "notes_on_the_results": {"notes": ["The relaxed crystal is itself among the listed phases, one from the Materials Project, and the Materials Project or the COD lists a sample in its space group.", "No lower state came from starting with parallel spins."]}, "run_times": {"relaxation_and_ground_state": ["Our DFT code, r²SCAN single point, 5 runs (5 atoms): from 8 s (128 k-points, spin-polarised) to 19 s (400 k-points, spin-polarised, light settings) on 4 vCPUs, summing to 59 s.", "Our DFT code, r²SCAN relaxation (5 atoms, 512 k-points, 6 steps): 17 s on 4 vCPUs (AMD EPYC).", "Our DFT code, r²SCAN single point with band energies (5 atoms, 512 k-points, bands at 210 k-points): 19 s on 4 vCPUs (AMD EPYC).", "Together these used 6.3 vCPU-minutes."]}}